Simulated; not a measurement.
{"material": "amorphous SiO₂/largely crystalline HfO₂ with an oxide layer of 75% Al and 25% La", "family": "dipole layers between amorphous silica and largely crystalline hafnia", "design": {"dopant": "Al", "codopant": "La", "share": 25}, "added_cations_1e14_per_cm2": {"Al": 5.44, "La": 1.81}, "method": "Learned potentials made this structure. NEP89 quenched the two films, and PET-MAD relaxed them, and then, with every mass set to 25 u, melted the middle of the stack at 5000 K, held it at 3200 K for 4.5 ps, cooled it to 1400 K in 9 ps and then to 100 K, and relaxed it. r²SCAN at 500 eV (PAW, Γ point, dipole correction) then relaxed it for up to 12 steps, towards 0.12 eV/Å. Atoms tagged 0 stayed where the potentials put them, and those tagged 2 moved as one body. The undoped stacks' and crystalline oxides' values were calculated beforehand in the DFT code, with the same PAW files. A threshold shift is the vacuum step of a blank, which is the same stack with a layer of HfO₂, less this stack's.", "check_against_measurements": "This method missed its check: for six elements, differences between mean shifts were 0.32 V off, where 0.25 was allowed and predicting no change gives 0.44. That supports a large change's direction, and not its size. The other quantities are unchecked. Measured with Al alone, in other stacks: +40 mV for each 10¹⁴/cm² (Suarez-Segovia et al., IEEE Electron Device Letters), and +0.12 V for 0.56 nm of its oxide (Zheng et al., IEEE Transactions on Electron Devices, 2022).", "limits": "There is no silicon channel, gate metal or fixed charge, and the layer was put at the interface by hand. The potentials have no explicit long-range electrostatics. PET-MAD's energies favour large dipoles more than r²SCAN's do, so it probably exaggerates differences between layers. The slab's free faces can set its gap. The melt's height is fixed by an assumed volume for each oxide, which the added thickness mostly repeats.", "note": "This is one small glass. Its step scatters from glass to glass by 0.6 to 1.2 V, depending on the layer, so only the mean of many is a prediction. A state's shares are as the DFT code divides it among the atoms, and another division would give other shares.", "zero_of_the_shifts": "The blank only adds HfO₂ to HfO₂, which should shift nothing, yet its vacuum step lies 0.26 ± 0.05 V from that of the stack with no layer, for an unknown cause. So the zero of these shifts is unsure by about that much, and those from the blank were mostly more negative than the measured ones. This layer's mean shift is negative from the blank and positive from the stack with no layer, so the calculation doesn't show which way it moves a threshold.", "threshold_shift_of_all_cells_V": {"mean": -0.22, "standard_error": 0.081, "cells": 126, "mean_from_the_stack_with_no_layer": 0.052}, "r2SCAN": {"vacuum_step_hafnia_less_silica_eV": -0.793, "slab_gap_eV": 3.963, "highest_filled_state_shares": {"O": 0.95, "Si": 0.0, "Hf": 0.05, "La": 0.0, "Al": 0.0}, "lowest_empty_state_shares": {"O": 0.4, "Si": 0.0, "Hf": 0.56, "La": 0.03, "Al": 0.01}, "threshold_shift_V": -0.436, "largest_force_left_eV_per_angstrom": 0.047, "dopants": {"Al": {"effective_coordination_number": 4.06, "oxygen_bond_angstrom": 1.779, "share_of_its_oxygens_on_Si": 0.32, "share_of_its_oxygens_on_Hf": 0.59}, "La": {"effective_coordination_number": 5.48, "oxygen_bond_angstrom": 2.46, "share_of_its_oxygens_on_Si": 0.5, "share_of_its_oxygens_on_Hf": 0.5}}, "Si_O_Si_bridges": 44, "oxygens_on_one_Si": 8, "O_O_bonds": 0}, "structure_from_the_learned_potentials": {"cell_angstrom": [10.5, 10.5, 29.0], "elements": "O Si O O Si Si O O O O O Si O Si O Si O O Si O O O O Si Si O Si O Si O Si O O O Si Si O O Si O O O Si O Si O Si Si Si O O O Si Si O O O Si O O O O O O O Si O O O O O O O O O Hf Hf O O O O O O O O Hf O O O O O O O Hf O O O O O O Hf Hf O O O O Hf O Hf Hf O O O Hf Hf O O O O Hf O O O Hf O Hf O O O Hf Hf Hf O Hf O Hf O Hf Hf Hf Hf O O Hf O La Al Al O O O O O Al Al O O O La O Al Al O O", "tags": "10000011001001100010110110111100101010111001000100110000111000100000101021221112222212211222121221111221111112211112122111212222222222111122111111111111111111111111", "positions_angstrom": [[8.364, 9.488, 9.84], [5.124, 1.172, 6.438], [5.323, 3.706, 8.776], [8.865, 1.651, 6.141], [7.66, 2.62, 6.66], [10.136, 1.412, 7.111], [5.363, 1.296, 12.878], [10.012, 8.754, 15.109], [8.237, 4.099, 6.408], [4.528, 6.225, 8.782], [0.28, 8.215, 12.435], [8.641, 9.618, 8.268], [7.549, 8.554, 5.417], [5.435, 1.999, 14.35], [6.843, 1.803, 15.154], [0.167, 6.698, 8.802], [8.772, 8.165, 7.566], [3.753, 8.69, 9.243], [3.013, 10.06, 9.671], [9.89, 0.076, 7.99], [8.76, 3.874, 10.416], [4.046, 0.413, 10.628], [0.75, 8.021, 8.006], [9.653, 7.251, 11.736], [1.846, 8.706, 12.063], [2.434, 0.303, 8.302], [7.256, 8.757, 10.777], [8.167, 7.886, 11.806], [2.108, 3.86, 11.202], [3.275, 4.109, 10.107], [5.025, 7.752, 8.827], [9.002, 6.321, 5.598], [6.222, 1.785, 10.483], [10.246, 2.674, 8.14], [0.178, 1.858, 12.108], [6.013, 2.256, 8.973], [1.761, 2.432, 12.051], [3.163, 4.462, 7.379], [10.05, 3.061, 9.729], [2.49, 4.84, 12.443], [6.36, 9.849, 11.547], [3.552, 1.296, 6.058], [1.809, 5.321, 7.077], [2.048, 9.54, 13.475], [9.44, 5.14, 6.626], [1.423, 5.681, 8.63], [2.34, 0.419, 6.692], [8.867, 4.281, 12.003], [8.935, 7.883, 5.958], [7.305, 10.165, 7.544], [1.822, 9.648, 10.726], [9.824, 3.15, 12.762], [4.047, 4.688, 8.771], [1.264, 8.144, 6.457], [5.156, 1.198, 8.076], [0.493, 4.634, 6.356], [6.249, 7.864, 9.885], [5.46, 0.685, 11.4], [10.178, 1.679, 10.569], [9.471, 5.82, 8.104], [0.996, 1.225, 6.286], [10.416, 8.448, 5.553], [9.56, 5.736, 12.309], [2.024, 6.709, 6.21], [6.22, 2.295, 5.948], [6.49, 9.203, 6.495], [7.465, 2.416, 8.264], [5.609, 8.139, 7.351], [10.215, 7.14, 10.239], [2.268, 9.375, 6.17], [0.735, 4.008, 10.343], [5.518, 10.246, 5.761], [4.305, 4.871, 23.533], [0.637, 8.682, 19.901], [6.789, 10.12, 21.766], [8.264, 3.121, 23.153], [4.399, 6.495, 19.464], [4.058, 1.442, 15.053], [5.012, 6.288, 17.436], [1.539, 3.117, 21.767], [4.307, 8.369, 23.53], [6.786, 3.122, 21.77], [9.511, 3.129, 21.565], [4.307, 1.37, 23.53], [5.106, 3.599, 14.211], [5.674, 4.871, 22.06], [4.264, 10.122, 21.573], [2.647, 0.56, 17.151], [3.409, 6.172, 14.501], [1.539, 6.617, 21.769], [1.865, 1.365, 23.58], [9.559, 1.372, 23.519], [2.238, 5.398, 16.527], [0.426, 4.868, 22.052], [0.231, 9.96, 17.715], [7.119, 8.372, 23.581], [1.864, 4.865, 23.582], [8.033, 0.236, 18.448], [8.413, 8.448, 19.459], [0.299, 1.326, 19.895], [3.025, 10.204, 15.282], [0.429, 8.366, 22.05], [4.26, 6.623, 21.575], [9.132, 1.618, 16.52], [10.409, 6.968, 17.711], [4.183, 9.283, 18.442], [3.496, 7.095, 16.258], [2.803, 0.784, 19.606], [2.403, 2.756, 19.706], [0.429, 1.367, 22.049], [7.12, 1.37, 23.58], [1.965, 8.537, 16.555], [5.334, 5.958, 12.631], [6.664, 9.104, 18.441], [0.592, 1.611, 16.817], [1.865, 8.368, 23.581], [0.059, 5.168, 19.793], [6.788, 6.62, 21.771], [1.542, 10.118, 21.764], [9.138, 6.578, 19.302], [4.198, 2.853, 18.501], [2.866, 4.837, 19.636], [9.558, 4.873, 23.526], [6.05, 3.165, 19.258], [9.559, 8.369, 23.521], [8.265, 6.619, 23.154], [4.259, 3.126, 21.575], [9.512, 6.621, 21.565], [7.117, 4.87, 23.583], [3.01, 3.116, 23.159], [8.265, 10.119, 23.151], [5.676, 1.37, 22.059], [9.515, 10.121, 21.565], [3.011, 10.116, 23.157], [5.712, 7.972, 19.889], [2.155, 9.331, 18.633], [2.647, 7.192, 18.599], [1.451, 5.444, 18.349], [3.011, 6.616, 23.159], [5.677, 8.371, 22.058], [9.655, 10.198, 19.495], [4.258, 8.707, 15.372], [5.644, 4.977, 19.962], [4.396, 0.792, 18.295], [7.812, 5.637, 18.234], [8.672, 3.485, 15.191], [6.172, 4.996, 13.764], [7.424, 1.254, 16.999], [2.908, 7.55, 11.908], [7.05, 2.875, 17.657], [10.271, 0.562, 12.905], [7.086, 7.96, 16.996], [0.518, 3.176, 15.539], [3.656, 6.242, 12.749], [6.785, 6.238, 16.903], [1.089, 0.523, 15.212], [7.567, 4.199, 12.956], [5.749, 1.3, 19.879], [2.612, 3.914, 14.778], [6.966, 5.371, 15.357], [0.29, 9.885, 14.064], [0.146, 8.431, 16.653], [1.358, 3.189, 18.096], [5.968, 0.217, 17.187]]}, "structure_after_r2SCAN": {"cell_angstrom": [10.5, 10.5, 29.0], "elements": "O Si O O Si Si O O O O O Si O Si O Si O O Si O O O O Si Si O Si O Si O Si O O O Si Si O O Si O O O Si O Si O Si Si Si O O O Si Si O O O Si O O O O O O O Si O O O O O O O O O Hf Hf O O O O O O O O Hf O O O O O O O Hf O O O O O O Hf Hf O O O O Hf O Hf Hf O O O Hf Hf O O O O Hf O O O Hf O Hf O O O Hf Hf Hf O Hf O Hf O Hf Hf Hf Hf O O Hf O La Al Al O O O O O Al Al O O O La O Al Al O O", "tags": "10000011001001100010110110111100101010111001000100110000111000100000101021221112222212211222121221111221111112211112122111212222222222111122111111111111111111111111", "positions_angstrom": [[8.354, 9.492, 9.839], [5.124, 1.172, 6.438], [5.323, 3.706, 8.776], [8.865, 1.651, 6.141], [7.66, 2.62, 6.66], [10.136, 1.412, 7.111], [5.176, 1.219, 12.841], [9.84, 8.687, 14.935], [8.237, 4.099, 6.408], [4.528, 6.225, 8.782], [0.2, 8.196, 12.392], [8.641, 9.618, 8.268], [7.549, 8.554, 5.417], [5.253, 1.974, 14.277], [6.677, 1.761, 15.027], [0.167, 6.698, 8.802], [8.772, 8.165, 7.566], [3.753, 8.69, 9.243], [2.972, 10.037, 9.655], [9.89, 0.076, 7.99], [8.698, 3.892, 10.373], [3.98, 0.411, 10.596], [0.75, 8.021, 8.006], [9.581, 7.214, 11.718], [1.754, 8.68, 11.994], [2.434, 0.303, 8.302], [7.233, 8.762, 10.762], [8.107, 7.866, 11.791], [2.047, 3.812, 11.142], [3.239, 4.068, 10.07], [5.025, 7.752, 8.827], [9.002, 6.321, 5.598], [6.181, 1.77, 10.483], [10.246, 2.674, 8.14], [0.084, 1.828, 12.043], [6.013, 2.256, 8.973], [1.678, 2.381, 11.975], [3.163, 4.462, 7.379], [9.984, 3.073, 9.704], [2.389, 4.804, 12.372], [6.307, 9.841, 11.509], [3.552, 1.296, 6.058], [1.809, 5.321, 7.077], [1.93, 9.561, 13.366], [9.44, 5.14, 6.626], [1.423, 5.681, 8.63], [2.34, 0.419, 6.692], [8.789, 4.253, 11.973], [8.935, 7.883, 5.958], [7.305, 10.165, 7.544], [1.748, 9.611, 10.653], [9.758, 3.125, 12.704], [4.047, 4.688, 8.771], [1.264, 8.144, 6.457], [5.156, 1.198, 8.076], [0.493, 4.634, 6.356], [6.256, 7.853, 9.861], [5.389, 0.661, 11.366], [10.082, 1.677, 10.506], [9.471, 5.82, 8.104], [0.996, 1.225, 6.286], [10.416, 8.448, 5.553], [9.487, 5.705, 12.295], [2.024, 6.709, 6.21], [6.22, 2.295, 5.948], [6.49, 9.203, 6.495], [7.465, 2.416, 8.264], [5.609, 8.139, 7.351], [10.168, 7.112, 10.228], [2.268, 9.375, 6.17], [0.681, 4.005, 10.296], [5.518, 10.246, 5.761], [3.994, 4.728, 23.304], [0.34, 8.513, 19.678], [6.478, 9.977, 21.537], [7.953, 2.978, 22.924], [4.168, 6.368, 19.259], [3.888, 1.448, 15.035], [4.789, 6.202, 17.245], [1.229, 2.974, 21.538], [3.996, 8.226, 23.301], [6.476, 2.979, 21.541], [9.201, 2.986, 21.336], [3.997, 1.227, 23.301], [4.943, 3.562, 14.07], [5.364, 4.728, 21.831], [3.954, 9.98, 21.344], [2.386, 0.512, 17.033], [3.354, 6.091, 14.4], [1.229, 6.474, 21.54], [1.554, 1.222, 23.351], [9.248, 1.23, 23.29], [1.966, 5.431, 16.345], [0.115, 4.725, 21.823], [0.011, 9.858, 17.537], [6.808, 8.229, 23.352], [1.553, 4.722, 23.353], [7.775, 0.108, 18.208], [8.085, 8.325, 19.264], [-0.024, 1.151, 19.658], [2.836, 10.182, 15.167], [0.118, 8.224, 21.821], [3.95, 6.48, 21.346], [8.952, 1.52, 16.369], [10.18, 6.88, 17.495], [3.967, 9.266, 18.235], [3.301, 7.083, 16.11], [2.604, 0.772, 19.445], [2.324, 2.746, 19.577], [0.119, 1.224, 21.82], [6.809, 1.227, 23.351], [1.774, 8.511, 16.397], [5.228, 5.892, 12.452], [6.35, 9.039, 18.237], [0.394, 1.547, 16.738], [1.554, 8.226, 23.352], [-0.206, 5.065, 19.569], [6.478, 6.477, 21.542], [1.231, 9.975, 21.535], [8.903, 6.514, 19.082], [4.081, 2.827, 18.327], [2.663, 4.809, 19.474], [9.247, 4.73, 23.297], [5.962, 3.05, 19.096], [9.249, 8.226, 23.292], [7.954, 6.476, 22.925], [3.949, 2.983, 21.346], [9.201, 6.479, 21.336], [6.807, 4.727, 23.354], [2.699, 2.974, 22.93], [7.955, 9.976, 22.922], [5.366, 1.227, 21.83], [9.204, 9.978, 21.336], [2.701, 9.974, 22.927], [5.418, 7.875, 19.683], [1.932, 9.293, 18.505], [2.44, 7.15, 18.435], [1.225, 5.379, 18.188], [2.701, 6.474, 22.93], [5.367, 8.228, 21.829], [9.365, 10.044, 19.27], [4.051, 8.677, 15.202], [5.418, 4.837, 19.749], [4.177, 0.78, 18.063], [7.594, 5.559, 18.008], [8.489, 3.491, 15.208], [6.028, 4.937, 13.614], [7.23, 1.154, 16.789], [2.8, 7.512, 11.855], [6.934, 2.79, 17.48], [10.14, 0.51, 12.772], [6.792, 7.92, 16.783], [0.316, 3.151, 15.497], [3.566, 6.188, 12.652], [6.546, 6.197, 16.719], [0.893, 0.497, 15.091], [7.47, 4.15, 12.885], [5.53, 1.183, 19.662], [2.424, 3.883, 14.692], [6.778, 5.338, 15.199], [0.131, 9.844, 13.94], [-0.04, 8.354, 16.477], [1.212, 3.147, 17.989], [5.723, 0.178, 16.96]]}, "run_times": ["melt and quench of 2 cells with the learned potential PET-MAD, 64 runs (164 atoms): 3,128 to 5,920 s each on 4 vCPUs (AMD EPYC).", "r²SCAN relaxation, 128 runs (164 atoms): 128 to 1,549 s each on 16 vCPUs (AMD EPYC, Intel Xeon).", "HSE06 single point, 4 runs (164 atoms): 584 to 747 s each on 16 vCPUs (Intel Xeon)."]}